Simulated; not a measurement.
{"formula": "Cu11As3", "space_group": "Amm2", "property": "optical response and colour of a metal", "method": {"name": "r²SCAN", "program": "dft", "known_error": "In our tests on 21 metals, its reflectance near 633 nm missed the measured one by 4 percentage points in the median, but by 19 to 28 in copper, TiN and AuAl₂, and in an earlier test by 38 in VN."}, "notes": ["The spectrum is that of independent particles, without local fields or spin–orbit coupling. The free electrons' damping isn't calculated, but taken as 0.1 eV. The transitions between bands are smeared by 0.1 eV, and their lifetimes, which would smooth peaks and dips, are left out.", "A reflectance is a flat surface's at normal incidence, and the colour is that of its mirror reflection in daylight. They and ε are means over polarisations. The film is free-standing and has that mean ε, and the sunlight is AM1.5G. The sphere is far smaller than the wavelength, and a value for a range is a mean over photon energy.", "r²SCAN puts the filled d bands of Cu too high, so any transitions from them begin too low, in a true metal by some tenths of an eV.", "The lowest plasmon is taken as the first energy at which ε₁ rises through zero with an ε₂ under 2, or under 5 if that zero is sharp. The strongest peak of energy loss can lie far higher. Over 8 eV ε₁ often grazes zero, so the plasmon can be many eV wide, and another zero could have counted. Its energy hasn't been tested against measurement."], "values": {"unscreened_plasma_energy_of_free_electrons_eV": 3.81, "least_unscreened_plasma_energy_over_polarisations_eV": 2.56, "polarisation_of_plasmon_and_onset": "along a", "lowest_plasmon_eV": 16.58, "interband_onset_eV": null, "reflectance_percent": {"450 nm": 56, "550 nm": 60, "633 nm": 60, "650 nm": 60}, "permittivity_at_633_nm": {"ε1": -4.2, "ε2": 24}, "interband_ε2": {"0.5 eV": 88, "0.75 eV": 68, "1 eV": 45, "1.25 eV": 35, "1.5 eV": 32, "2 eV": 24, "3 eV": 14, "5 eV": 7.4}, "plasmonic_quality_−ε1/ε2_at_633_nm": 0.18, "colour_CIELAB": {"L*": 82, "a*": -1, "b*": 3, "C*": 3}, "sunlight_absorbed_by_an_opaque_piece_percent": 37, "daylight_through_a_10_nm_film_percent": 20, "width_of_hyperbolic_range_eV": 0.0, "absorption_of_a_small_sphere_in_water_um2_per_um3": {"400 to 700 nm": 15, "700 to 1350 nm": 4.1}, "mean_interband_ε2_from_800_to_2500_nm": 51}, "structure": {"cell": {"a": 4.191, "b": 18.333, "c": 4.586}, "sites": [["Cu", "2a", 0, 0, 0], ["Cu", "4d", 0, 0.0715, 0.4873], ["Cu", "4d", 0, 0.2146, 0.4927], ["Cu", "4e", 0.5, 0.0724, 0.1793], ["Cu", "4e", 0.5, 0.1472, 0.6627], ["Cu", "4e", 0.5, 0.2144, 0.1647], ["As", "2b", 0.5, 0, 0.6578], ["As", "4d", 0, 0.1441, -0.0004]], "relaxed_in": "r²SCAN", "starting_structure": "a guess, made by putting other elements into another crystal's structure, and relaxing or resizing it with learned potentials"}, "ground_state": {"method": "r²SCAN", "program": "dft", "energy_above_hull_meV_per_atom": 50, "magnetic_order": "none"}, "notes_on_the_results": {"notes": ["The free electrons' plasma energy is 3.81 eV (5.1 along a, 2.6 along b and 3.3 along c). The plasmon is given for light polarised along a, where the crystal conducts best. With the transitions between bands, the lowest plasmon lies at 16.58 eV, where that polarisation's ε₁ rises through zero and ε₂, with the free electrons' part, is 0.85.", "For light polarised along a, the ε₂ of the transitions between bands is already over 1 at 0.3 eV, the lowest energy that is looked at, so no onset is given. A clear window, in which it stays under 1 just above the plasmon, is looked for only where the plasmon lies under 5 eV.", "At 633 nm, depending on the polarisation, it reflects 61% along a, 60% along b and 59% along c, a contrast of 2 points.", "The absorption of a small sphere of it in water has no strong, clear peak between 0.5 and 5 eV, but rises to 69 μm² per μm³ by 5 eV. The sphere's plasmon needs ε₁ near −3.5 and a small ε₂.", "From 0.3 eV, the lowest energy that is looked at, to 0.80 eV, ε₁ is negative for one polarisation and positive for another, and that is the widest of several such stretches. But to count as hyperbolic it has to be larger in size than ε₂ in both, and no such range is 0.05 eV wide. Within that stretch it comes nearest at 0.33 eV, where ε is −163 + 186i along a, 44 + 119i along b and −22 + 129i along c."]}, "run_times": {"this_property": ["r²SCAN single point with independent-particle optics (14 atoms, 360 k-points, 180-point k-mesh for the optics, 185 bands, k·p interpolation between the k-points): 4.7 min on 4 vCPUs (Intel Xeon)."]}}